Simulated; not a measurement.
{"formula": "MgCdTeSe", "space_group": "R3m", "property": "spin–orbit splittings at the band edges", "method": {"name": "r²SCAN with spin–orbit coupling", "program": "dft", "known_error": "In our tests on 11 semiconductors with no atom heavier than tellurium, r²SCAN's split-off energies were typically 5% under the measured ones (in Carrier and Wei, arXiv:cond-mat/0403409), while its gaps are usually too narrow, and its spin splittings have had only one test against measurement (Sakano et al., arXiv:1205.3005)."}, "notes": ["The bands, and so the gap, were made self-consistent with spin–orbit coupling, with no atom moved.", "The remaining notes are on the crystal's structure and ground state.", "The gap in r²SCAN+rVV10 is typically 20 to 30% too narrow, by our tests.", "With spin–orbit coupling a gap in r²SCAN+rVV10 is usually too narrow, so it needn't be nearer the real one than the gap without."], "structure": {"cell": {"a": 4.409, "c": 21.656}, "sites": [["Mg", "3a", 0, 0, 0], ["Cd", "3a", 0, 0, 0.4864], ["Te", "3a", 0, 0, 0.8709], ["Se", "3a", 0, 0, 0.364]], "relaxed_in": "r²SCAN+rVV10", "starting_structure": "a calculated one from the Alexandria database"}, "values": {"r²SCAN_gap_without_the_coupling_eV": 1.56, "r²SCAN_gap_with_the_coupling_eV": 1.3, "valence_top_at": "Γ", "conduction_bottom_at": "Γ", "valence_spin_splitting_meV": 0, "valence_spin_splitting_coefficient_α_eV_Å": "under 0.05", "conduction_spin_splitting_meV": 0, "conduction_spin_splitting_coefficient_α_eV_Å": 0.06}, "ground_state": {"method": "r²SCAN+rVV10", "program": "dft", "energy_above_hull_meV_per_atom": 72, "magnetic_order": "none"}, "notes_on_the_results": {"notes": ["Without the coupling, neither edge is a threefold level that lies clear of the other bands, so no split-off energy is given.", "Spins at the valence edge: the band's two branches lie within 1 meV of each other. Near Γ they have no splitting that is linear in k, or one with a coefficient under 0.05 eV Å.", "Spins at the conduction edge: the band's two branches lie within 1 meV of each other. Near Γ they part by 2αk, with a linear coefficient α of 0.06 eV Å across [0 0 1] and next to nothing along it. The spins circle round the point at right angles to k, in Rashba's pattern. Their component along any one axis makes up at most 50% of their squared length, with each direction of k weighted by its splitting squared. By the same measure, Rashba's pattern makes up 100%."]}, "run_times": {"this_property": ["r²SCAN single point, 2 runs (4 atoms): 7 s (108 k-points) and 10 s (338 k-points) on 4 vCPUs (AMD EPYC).", "r²SCAN single point with band energies, 2 runs (4 atoms, 108 k-points): 6 s (bands at 3 k-points) and 11 s (bands at 68 k-points) on 4 vCPUs (AMD EPYC).", "r²SCAN+SOC single point with band energies (4 atoms, 108 k-points, with a search for the band edges over many further k-points): 10 s on 16 vCPUs (AMD EPYC).", "Together these used 4.9 vCPU-minutes."]}}